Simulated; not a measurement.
{"formula": "LaInF6", "space_group": "Fm-3m", "property": "Seebeck coefficient against doping and temperature", "of": {"carriers": "holes"}, "method": {"name": "Boltzmann equation at a constant relaxation time, on r²SCAN's bands with spin–orbit coupling", "program": "The DFT code and BoltzTraP2 26.3.1", "known_error": "In our only tests with gaps over 1 eV in r²SCAN, on three oxides and TiCoSb, whose gaps reach 2.2 eV, it fell short of all 14 measured coefficients, typically by a third."}, "notes": ["BoltzTraP2 interpolated the bands from 40 k-points that symmetry leaves distinct, and misses further points near the edges by about 2 meV.", "Each mass is that of one parabolic band with as many holes and the same conductivity or Seebeck coefficient.", "While one sign of carrier conducts, the coefficient depends on how the relaxation time changes with energy, and not on its length. The second set of values has scattering in proportion to the density of states, which in doped crystals missed measurements by more, nearly always falling short, and sometimes had the wrong sign.", "Doping only moves the Fermi level in the static crystal's bands, which is crude at 10²¹ per cm³. Phonon drag and polarons are left out, and whether the crystal can be so doped or so heated isn't calculated.", "The remaining notes are on the crystal's structure and ground state.", "The gap of a halide in r²SCAN is typically 25 to 35% too narrow, by our tests."], "caution": "Some of these results are doubtful; see the notes after them.", "values": {"net_doping_per_cm3": [1e+18, 1e+19, 1e+20, 1e+21], "seebeck_coefficient_microvolt_per_K": {"300 K": [713, 515, 320, 141], "600 K": [799, 601, 403, 209], "900 K": [854, 656, 458, 262]}, "seebeck_coefficient_with_scattering_by_density_of_states_microvolt_per_K": {"300 K": [620, 423, 232, 82], "600 K": [734, 536, 339, 150], "900 K": [795, 597, 399, 204]}, "conductivity_over_relaxation_time_1e18_per_ohm_m_s": {"300 K": [0.014, 0.14, 1.3, 12], "600 K": [0.0079, 0.079, 0.78, 7.0], "900 K": [0.0051, 0.051, 0.51, 4.8]}, "fermi_level_below_the_valence_band_top_eV": {"300 K": [-0.15, -0.09, -0.02, 0.05], "600 K": [-0.37, -0.25, -0.13, 0.0], "900 K": [-0.62, -0.44, -0.26, -0.08]}, "conductivity_mass_in_electron_masses": {"300 K": [2.0, 2.1, 2.1, 2.4], "600 K": [3.6, 3.6, 3.6, 4.0], "900 K": [5.5, 5.5, 5.5, 5.9]}, "seebeck_mass_in_electron_masses": {"300 K": [5.5, 5.5, 5.6, 5.6], "600 K": [5.3, 5.3, 5.3, 5.2], "900 K": [5.4, 5.4, 5.4, 5.4]}, "highest_power_factor_over_relaxation_time_1e10_W_per_m_K2_s": {"300 K": 24, "600 K": 31, "900 K": 33}, "doping_at_that_power_factor_per_cm3": {"300 K": 7e+20, "600 K": 1e+21, "900 K": 1e+21}, "seebeck_coefficient_at_that_power_factor_microvolt_per_K": {"300 K": 167, "600 K": 209, "900 K": 262}, "gap_of_these_bands_eV": 6.85}, "structure": {"cell": {"a": 8.814}, "sites": [["La", "4a", 0, 0, 0], ["In", "4b", 0.5, 0.5, 0.5], ["F", "24e", 0.2644, 0, 0]], "relaxed_in": "r²SCAN", "starting_structure": "a calculated one from the Alexandria database"}, "ground_state": {"method": "r²SCAN", "program": "dft", "energy_above_hull_meV_per_atom": 93, "magnetic_order": "none"}, "notes_on_the_results": {"notes": ["The bands have a gap of 6.85 eV, against a gap of 6.92 eV without spin–orbit coupling. r²SCAN puts empty f bands too low and filled ones too high, so these results would be unreliable if the narrow f bands of La lay near a band edge, which this calculation doesn't tell.", "Within 0.3 eV of their top, the valence bands have maxima at L (4 valleys), at L (4 valleys, 0.13 eV lower), at Γ (one valley, shared by 2 bands, 0.15 eV lower) and at Γ (one valley, 0.18 eV lower). Valleys with a barrier of under 15 meV between them count as one.", "The highest power factor is sought among the dopings of 10¹⁷ to 10²¹ per cm³ that give the coefficient the carriers' own sign, and leave the Fermi level within 0.5 eV of the gap. At 600 and 900 K it is still rising at one of those limits."]}, "run_times": {"this_property": ["r²SCAN+SOC single point with band energies, 2 runs (8 atoms, 4×4×4 k-mesh): 5 s (bands at 2 k-points) and 9 s (bands at 16 k-points) on 4 vCPUs (AMD EPYC).", "r²SCAN+SOC single point with band energies (8 atoms, 4×4×4 k-mesh, bands at 58 k-points): 9 s on 16 vCPUs (AMD EPYC).", "BoltzTraP2, band interpolation and Boltzmann transport (8 atoms, 22 bands, 40 irreducible k-points): 10 s on 4 vCPUs (AMD EPYC).", "BoltzTraP2, band interpolation and search for valleys (8 atoms, 22 bands, 40 irreducible k-points): 2 s on 4 vCPUs (AMD EPYC).", "Together these used 4.1 vCPU-minutes."]}}